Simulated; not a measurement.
{"material": "amorphous Si₆₇H₃₃ at 1.836 g/cm³", "nominal_atomic_percent": {"H": 33.0, "Si": 67.0}, "how_its_cells_were_made": "Learned potentials (NEPs) cooled 6 melts of about 129 atoms (starting temperature 2100 to 2400 K) at 4.7 to 21 K/ps, at the stated density. Of several coolings of each, the amorphous one of lowest energy was annealed by the learned potential PET-MAD. The amorphous ones were 6 from NEP89. VASP, in r²SCAN+rVV10 without spin, then relaxed each glass's atoms at 0 K. Springs hindered gas molecules from forming while it was hot. The density is an input. So fast a quench leaves far more dangling bonds than a real film has, and the composition may really crystallise or unmix.", "caution": "Some of these results are doubtful; see the notes after them.", "remarks": ["Some of these results are doubtful; see the notes after them."], "cell": "Number 4 of 4. One cell's values scatter about the glass's.", "atoms_in_the_cell": {"H": 42, "Si": 86}, "structure": {"method": "A learned potential's quench, last relaxed in r²SCAN+rVV10 by our DFT code.", "cubic_cell_side_angstrom": 13.051, "positions_angstrom": {"H": [[3.13, 7.25, 7.5], [12.13, 10.53, 5.29], [4.79, 10.27, 3.12], [2.93, 9.03, 9.49], [7.63, 11.87, 12.72], [4.4, 11.19, 12.43], [12.45, 12.76, 6.17], [9.35, 11.82, 4.63], [11.34, 2.55, 1.64], [3.8, 10.31, 7.54], [12.16, 1.4, 12.22], [5.45, 0.11, 4.74], [5.81, 8.63, 7.78], [2.74, 6.73, 9.76], [8.8, 10.28, 9.45], [10.95, 12.52, 9.3], [10.5, 4.85, 9.29], [4.55, 11.88, 1.41], [7.74, 10.56, 1.69], [2.74, 10.61, 1.9], [7.92, 4.51, 8.18], [5.32, 8.69, 5.07], [11.34, 12.5, 11.43], [5.54, 9.32, 11.29], [2.27, 8.64, 0.62], [8.65, 2.1, 8.46], [8.44, 10.25, 6.42], [0.94, 10.22, 0.78], [9.58, 1.91, 0.1], [7.41, 12.88, 5.63], [0.02, 9.31, 3.43], [11.01, 3.01, 10.93], [11.03, 12.46, 2.55], [10.64, 9.78, 7.29], [9.44, 0.34, 1.88], [1.92, 12.19, 9.37], [5.95, 0.14, 10.34], [11.94, 9.16, 1.51], [6.45, 8.63, 2.1], [10.36, 9.98, 3.45], [1.05, 0.43, 11.27], [4.84, 12.8, 7.28]], "Si": [[6.51, 2.69, 12.41], [10.06, 3.0, 0.99], [0.34, 4.48, 8.62], [6.55, 7.25, 2.67], [11.81, 11.16, 11.82], [6.39, 7.26, 7.9], [6.56, 1.14, 1.03], [0.76, 3.82, 10.83], [5.37, 5.86, 6.24], [1.76, 12.86, 12.44], [11.44, 5.74, 6.44], [0.08, 0.27, 7.39], [4.25, 2.26, 11.8], [2.33, 0.44, 4.77], [7.02, 6.61, 11.95], [6.32, 3.76, 5.64], [0.61, 4.83, 1.41], [1.44, 7.19, 5.01], [4.47, 0.88, 3.93], [12.19, 2.09, 10.89], [0.97, 11.46, 8.47], [11.12, 4.15, 8.11], [2.23, 11.11, 4.91], [0.47, 1.2, 3.47], [3.7, 5.6, 9.65], [6.31, 3.63, 1.74], [0.01, 6.76, 8.02], [6.87, 4.04, 9.16], [7.95, 10.51, 0.22], [12.08, 7.85, 9.85], [8.78, 9.15, 10.43], [9.72, 7.17, 9.61], [8.22, 3.2, 10.85], [2.39, 10.22, 7.08], [8.84, 7.04, 3.42], [5.03, 7.35, 4.47], [1.8, 3.69, 6.98], [5.88, 5.83, 0.8], [5.05, 3.16, 3.75], [2.1, 1.37, 6.92], [12.68, 5.12, 12.39], [2.29, 9.6, 10.72], [3.06, 4.21, 11.37], [2.62, 5.89, 1.95], [8.46, 3.27, 2.66], [3.61, 5.96, 12.95], [5.43, 2.89, 7.67], [10.23, 8.74, 4.29], [12.51, 12.33, 2.57], [1.86, 7.93, 7.12], [8.61, 3.68, 4.98], [8.69, 7.21, 7.42], [2.24, 7.91, 12.37], [10.41, 4.98, 12.9], [8.27, 0.91, 2.6], [1.49, 4.84, 5.0], [9.26, 5.89, 5.52], [12.08, 5.81, 2.78], [3.4, 11.6, 11.39], [12.3, 4.47, 4.68], [5.94, 6.1, 9.89], [11.55, 0.8, 9.0], [0.24, 11.51, 0.52], [12.96, 7.36, 12.04], [12.19, 2.22, 5.14], [8.93, 5.5, 11.21], [3.85, 4.61, 7.56], [4.47, 0.39, 10.28], [10.02, 2.1, 7.86], [3.32, 10.02, 3.13], [2.98, 7.71, 3.38], [2.96, 4.07, 3.36], [8.59, 0.04, 4.75], [11.29, 8.27, 0.49], [4.52, 0.28, 1.7], [2.89, 1.48, 0.53], [10.0, 9.8, 12.34], [12.42, 7.72, 4.06], [1.56, 2.74, 2.04], [13.04, 10.05, 10.09], [10.24, 6.49, 1.59], [6.89, 8.96, 11.82], [0.05, 10.73, 4.18], [9.91, 1.8, 5.56], [9.51, 9.22, 6.49], [4.19, 0.9, 7.99]]}}, "density": {"method": "It's an input.", "g_per_cm3": 1.84}, "pressure": {"method": "The static pressure at that density, in r²SCAN+rVV10 by our DFT code.", "known_error": "It was within 1.5 GPa of VASP's in 19 films. It depends on the quench, and isn't a prediction of a deposited film's stress.", "gpa": 0.5}, "thermal_conductivity": {"method": "Calculated by the harmonic theory of Allen and Feldman, in r²SCAN+rVV10 without spin, by our plane-wave PAW DFT code. That relaxed the cell's atoms again at its volume, to 0.003 eV/Å, and found its force constants by perturbation theory, at 500 eV and the k-point (¼, ¼, ¼). They were interpolated to 4×4×4 wavevectors, with the long-ranged forces of the Born charges. A mode's diffusivity sums its couplings to the others by the heat flux, and we gave that sum's delta function a Gaussian's standard deviation of 1.1 meV, which is four spacings of the lower half of the modes. The modes have Bose–Einstein statistics, and the structure is frozen at every temperature. Anharmonicity, the long free paths of sound waves, any electrons' heat and a film's interfaces are left out.", "known_error": "It failed its check, and can read far too low. For 17 films of silicon nitride, silicon and carbon at room temperature, it gave a median 0.7 of the measured value, and 0.4 to 1.0 for eight in ten. It told them apart no better than one constant does. Hydrogenated silicon came out at a third of the measured value, and a bulk diamond-like carbon at under a tenth. Three carbon films read 0.8 to 1.5 at room temperature, and 0.4 to 0.9 at 100 K.", "at_300_k_w_per_m_k": 0.461, "along_x_y_and_z_at_300_k_w_per_m_k": [0.437, 0.382, 0.563], "by_temperature_w_per_m_k": {"100 K": 0.287, "150 K": 0.364, "200 K": 0.411, "250 K": 0.441, "300 K": 0.461, "400 K": 0.484, "500 K": 0.496, "600 K": 0.503}}, "dielectric_response": {"method": "Perturbation theory in r²SCAN+rVV10 by our DFT code, on a shifted 2×2×2 mesh, with the ions' part from the harmonic modes at Γ. One soft mode can dominate that part in a cell.", "known_error": "These weren't checked against measurements, and defect levels in a quenched cell's gap can inflate them. In 16 cells the electronic constant was a median 7% above that of a method in VASP, and the static one 11%.", "electronic_dielectric_constant": 9.71, "static_dielectric_constant": 11.2, "mean_born_charges_e": {"H": -0.59, "Si": 0.29}}, "notes_on_the_results": {"caution": ["Some or all of this glass's cells have partly unmixed, into domains about as wide as a cell. So the values can depend on the cell's size, and needn't be a uniform glass's."], "remarks": ["At this density 2 of the 6 melts ended with a large hole, or with no network that runs through the cell in all three directions, and are left out."]}, "run_times": ["r²SCAN+rVV10 relaxation, perturbation theory with a field and Allen–Feldman sums in our DFT code (128 atoms): 2,186 s on 16 vCPUs (AMD EPYC)."]}